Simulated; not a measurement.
{"formula": "BaCu2Ge3O9·H2O", "space_group": "Cmcm", "property": "a calculation that gave no result", "of": {"calculation": "magnetocrystalline anisotropy", "settings": {"functional": "r2SCAN", "self-consistent": false}}, "method": {"name": "magnetocrystalline anisotropy, for the crystal as relaxed in r²SCAN+U (U = 3 eV on Cu)", "program": "dft"}, "notes": ["The remaining notes are on the crystal's structure and ground state.", "In our tests on ten oxides and oxychlorides of divalent Cu, the gap in r²SCAN with a U missed measured ones by 0.4 eV on average, and was from 1.0 too narrow to 0.4 too wide.", "r²SCAN+U can choose the wrong magnetic order, or give one to a crystal that really has none."], "caution": "The crystal's structure or ground state is in some doubt; see the notes after the results.", "structure": {"cell": {"a": 5.599, "b": 10.968, "c": 13.639}, "sites": [["Ba", "4c", 0, 0.1688, 0.25], ["Cu", "8d", 0.25, 0.25, 0], ["Ge", "4a", 0, 0, 0], ["Ge", "8f", 0, 0.4723, 0.1228], ["O", "4c", 0, 0.4489, 0.25], ["O", "4c", 0, 0.7594, 0.25], ["O", "8f", 0, 0.1521, 0.5569], ["O", "8f", 0, 0.3194, 0.0851], ["O", "16h", 0.2421, 0.0547, 0.0928], ["H", "8f", 0, 0.1896, 0.6905]], "relaxed_in": "r²SCAN+U (U = 3 eV on Cu)", "starting_structure": "a calculated one from the Materials Project"}, "ground_state": {"method": "r²SCAN+U", "program": "dft", "energy_above_hull_meV_per_atom": 0, "magnetic_order": "ferromagnetic", "kind_of_order_is_decided_in_this_method": false}, "notes_on_the_results": {"notes": ["The anisotropy is not settled, since the spins' response to spin–orbit coupling comes out unstable. An unstable response may be the method's fault, or the calculated collinear order may be no minimum.", "The remaining notes are on the crystal's structure and ground state.", "The magnetic order is undecided, since the lowest states are too close to rank with confidence."]}, "run_times": {"this_calculation": ["r²SCAN single point with force-theorem magnetic anisotropy, stopped by an error, 3 runs (36 atoms, 32 k-points, spin-polarised): 71 s to 1.8 min each on 16 vCPUs (AMD EPYC), summing to 4.2 min."]}}